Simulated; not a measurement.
{"formula": "BaAu2SiS4", "space_group": "I222", "property": "Seebeck coefficient against doping and temperature", "of": {"carriers": "electrons"}, "method": {"name": "Boltzmann equation at a constant relaxation time, on r²SCAN's bands with spin–orbit coupling and without rVV10", "program": "The DFT code and BoltzTraP2 26.3.1", "known_error": "In our only tests with gaps over 1 eV in r²SCAN, on three oxides and TiCoSb, whose gaps reach 2.2 eV, it fell short of all 14 measured coefficients, typically by a third."}, "notes": ["BoltzTraP2 interpolated the bands from 161 k-points that symmetry leaves distinct, and misses further points near the edges by about 1 meV.", "Each mass is that of one parabolic band with as many electrons and the same conductivity or Seebeck coefficient.", "The values without an axis are for grains of all orientations side by side.", "While one sign of carrier conducts, the coefficient depends on how the relaxation time changes with energy, and not on its length. The second set of values has scattering in proportion to the density of states, which in doped crystals missed measurements by more, nearly always falling short, and sometimes had the wrong sign.", "Doping only moves the Fermi level in the static crystal's bands, which is crude at 10²¹ per cm³. Phonon drag and polarons are left out, and whether the crystal can be so doped or so heated isn't calculated.", "The remaining notes are on the crystal's structure and ground state.", "The gap in r²SCAN+rVV10 is typically 20 to 30% too narrow, by our tests."], "caution": "Some of these results are doubtful; see the notes after them.", "values": {"net_doping_per_cm3": [1e+18, 1e+19, 1e+20, 1e+21], "seebeck_coefficient_microvolt_per_K": {"300 K": [-358, -172, -50, null], "600 K": [-448, -255, -96, null], "900 K": [-505, -311, -140, null]}, "seebeck_coefficient_with_scattering_by_density_of_states_microvolt_per_K": {"300 K": [-311, -131, -26, null], "600 K": [-397, -205, -54, null], "900 K": [-446, -252, -80, null]}, "seebeck_coefficient_by_axis_microvolt_per_K": {"a": {"300 K": [-359, -173, -51, null], "600 K": [-450, -256, -99, null], "900 K": [-508, -313, -142, null]}, "b": {"300 K": [-358, -171, -47, null], "600 K": [-445, -251, -88, null], "900 K": [-495, -301, -124, null]}, "c": {"300 K": [-358, -172, -51, null], "600 K": [-450, -257, -101, null], "900 K": [-511, -317, -150, null]}}, "conductivity_over_relaxation_time_1e18_per_ohm_m_s": {"300 K": [0.079, 0.79, 7.1, null], "600 K": [0.076, 0.75, 6.9, null], "900 K": [0.072, 0.71, 6.6, null]}, "conductivity_over_relaxation_time_by_axis_1e18_per_ohm_m_s": {"a": {"300 K": [0.1, 1.0, 9.2, null], "600 K": [0.097, 0.97, 9.0, null], "900 K": [0.093, 0.92, 8.7, null]}, "b": {"300 K": [0.07, 0.69, 6.0, null], "600 K": [0.066, 0.65, 5.7, null], "900 K": [0.061, 0.6, 5.3, null]}, "c": {"300 K": [0.068, 0.67, 6.1, null], "600 K": [0.065, 0.64, 6.0, null], "900 K": [0.063, 0.62, 5.9, null]}}, "undoped_seebeck_coefficient_microvolt_per_K": {"600 K": -190, "900 K": -137}, "undoped_seebeck_coefficient_with_scattering_by_density_of_states_microvolt_per_K": {"600 K": -539, "900 K": -373}, "undoped_seebeck_coefficient_by_axis_microvolt_per_K": {"a": {"600 K": -744, "900 K": -515}, "b": {"600 K": 146, "900 K": 117}, "c": {"600 K": -65, "900 K": -64}}, "undoped_conductivity_over_relaxation_time_1e18_per_ohm_m_s": {"600 K": 5e-05, "900 K": 0.0035}, "undoped_conductivity_over_relaxation_time_by_axis_1e18_per_ohm_m_s": {"a": {"600 K": 4.6e-05, "900 K": 0.0033}, "b": {"600 K": 5.8e-05, "900 K": 0.0039}, "c": {"600 K": 4.7e-05, "900 K": 0.0033}}, "undoped_carriers_of_each_sign_per_cm3": {"600 K": 390000000000000.0, "900 K": 2.9e+16}, "fermi_level_above_the_conduction_band_bottom_eV": {"300 K": [-0.04, 0.03, 0.21, null], "600 K": [-0.14, -0.01, 0.2, null], "900 K": [-0.26, -0.08, 0.17, null]}, "conductivity_mass_in_electron_masses": {"300 K": [0.36, 0.36, 0.4, null], "600 K": [0.37, 0.37, 0.41, null], "900 K": [0.39, 0.39, 0.43, null]}, "seebeck_mass_in_electron_masses": {"300 K": [0.35, 0.35, 0.36, null], "600 K": [0.35, 0.35, 0.37, null], "900 K": [0.37, 0.37, 0.4, null]}, "highest_power_factor_over_relaxation_time_1e10_W_per_m_K2_s": {"300 K": 2.4, "600 K": 8.3, "900 K": 17}, "doping_at_that_power_factor_per_cm3": {"300 K": 2e+19, "600 K": 5e+20, "900 K": 6e+20}, "seebeck_coefficient_at_that_power_factor_microvolt_per_K": {"300 K": -132, "600 K": -55, "900 K": -77}, "with_a_coefficient_of_at_least_100_microvolt_per_K": {"highest_power_factor_over_relaxation_time_1e10_W_per_m_K2_s": {"600 K": 6.7, "900 K": 14}, "doping_at_that_power_factor_per_cm3": {"600 K": 5e+19, "900 K": 2e+20}, "seebeck_coefficient_at_that_power_factor_microvolt_per_K": {"600 K": -133, "900 K": -100}}, "gap_of_these_bands_eV": 1.13}, "structure": {"cell": {"a": 6.27, "b": 7.654, "c": 7.998}, "sites": [["Ba", "2a", 0, 0, 0], ["Au", "4j", 0, 0.5, 0.1807], ["Si", "2c", 0, 0, 0.5], ["S", "8k", 0.1894, 0.1667, 0.6567]], "relaxed_in": "r²SCAN+rVV10", "starting_structure": "a calculated one, made by putting other elements into a structure from the Materials Project or the Crystallography Open Database and relaxing it with the learned potential PET-OMat"}, "ground_state": {"method": "r²SCAN+rVV10", "program": "dft", "energy_above_hull_meV_per_atom": 29, "magnetic_order": "none"}, "notes_on_the_results": {"notes": ["The bands have a gap of 1.13 eV, against a gap of 1.19 eV without spin–orbit coupling.", "Within 0.3 eV of their bottom, the conduction bands have minima at Γ (one valley).", "The undoped values hang on the gap, and the coefficient above all on the assumption that electrons and holes have the same relaxation time. At 600 and 900 K they hold only for a perfect crystal, since a real one's defects can outnumber so few carriers. At 600 K the coefficient can be tens of μV/K off, since the sums count no state over 18 kT from the Fermi level. At 300 K the gap is too wide for the sums to give them.", "A null Seebeck coefficient at one doping is where the Fermi level would lie over 0.5 eV beyond the gap, which wasn't calculated.", "The highest power factor is sought among the dopings of 10¹⁷ to 10²¹ per cm³ that give the coefficient the carriers' own sign, and leave the Fermi level within 0.5 eV of the gap. At 600 and 900 K it is still rising at one of those limits. At 600 and 900 K its coefficient is under 100 μV/K in size, so the carriers' own conduction of heat would leave a poor thermoelectric."]}, "run_times": {"this_property": ["r²SCAN single point, 2 runs (8 atoms): 7 s (45 k-points) and 14 s (6×6×6 k-mesh) on 4 vCPUs (AMD EPYC).", "r²SCAN single point with band energies, 2 runs (8 atoms, 45 k-points): 8 s (bands at 8 k-points) and 17 s (bands at 75 k-points) on 4 vCPUs (AMD EPYC).", "r²SCAN+SOC single point with band energies, 3 runs (8 atoms, 45 k-points): from 8 s (bands at 46 k-points) to 15 s (bands at 85 k-points) on 16 vCPUs (AMD EPYC), summing to 36 s.", "BoltzTraP2, band interpolation and Boltzmann transport (8 atoms, 8 bands, 161 irreducible k-points): 4 s on 4 vCPUs (AMD EPYC).", "BoltzTraP2, band interpolation and search for valleys (8 atoms, 8 bands, 161 irreducible k-points): 3 s on 4 vCPUs (AMD EPYC).", "Together these used 13 vCPU-minutes."]}}